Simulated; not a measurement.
{"formula": "ZrNiAs", "space_group": "P-6m2", "property": "electric field gradients and quadrupole couplings", "method": {"name": "r²SCAN", "program": "our DFT code", "known_error": "In our tests on 74 crystals, 83 quadrupole couplings of various elements lay typically 10% from the measured ones, and within 25% four times in five, though small ones can be far off."}, "notes": ["The gradients are for atoms at rest. Vzz is the tensor's principal value of largest size. A coupling is the size of eQVzz/h, for the isotope's tabulated quadrupole moment Q (Stone, IAEA, INDC(NDS)-0833, 2021).", "The gradient at Ni is less sure than the known error says. In our repeats of gradients over 0.3 × 10²¹ V/m² that passed our other checks, our DFT code's and VASP's sizes differed by over a quarter at 17 of 48 sites of Ni and 12 of 44 of Ir, against 4% of all others."], "caution": "Some of these results are doubtful; see the notes after them.", "structure": {"cell": {"a": 3.892, "c": 3.652}, "sites": [["Zr", "1a", 0, 0, 0], ["Ni", "1d", "1/3", "2/3", 0.5], ["As", "1f", "2/3", "1/3", 0.5]], "relaxed_in": "r²SCAN", "starting_structure": "a calculated one from the Alexandria database"}, "values": {"sites": {"Zr": {"Vzz_1e21_V_per_m2": 1.12, "asymmetry": 0.0, "isotope": "91Zr", "quadrupole_coupling_size_MHz": 4.75, "highest_NQR_line_MHz": 1.42}, "Ni": {"Vzz_1e21_V_per_m2": -1.96, "asymmetry": 0.0, "isotope": "61Ni", "quadrupole_coupling_size_MHz": 7.67, "highest_NQR_line_MHz": 3.83}, "As": {"Vzz_1e21_V_per_m2": 0.16, "asymmetry": 0.0, "Vzz_axis": "along c", "isotope": "75As", "quadrupole_coupling_size_MHz": 1.22, "highest_NQR_line_MHz": 0.612}}}, "ground_state": {"method": "r²SCAN", "program": "our DFT code", "energy_above_hull_meV_per_atom": 0, "magnetic_order": "none"}, "notes_on_the_results": {"notes": ["By Löwdin's projections, As's p orbital along the axis of Vzz holds 1.35 electrons, and the two across it 1.30 each on average. These counts move charge from anions to cations, so they compare only between sites with like neighbours, and to about 0.03 electron. In our tests an imbalance of under 0.2 electron followed the gradient poorly.", "At Zr and Ni, a coarser mesh of k-points may change the gradient by up to a quarter, or by 0.04 × 10²¹ V/m² where it is small.", "The remaining notes are on the crystal's structure and ground state.", "The crystal's relaxation began in space group Imm2 with 6 atoms in the primitive cell, and ended within 0.03 Å of the higher symmetry of space group P-6m2."]}, "run_times": {"this_property": ["Our DFT code, r²SCAN single point with electric field gradients (3 atoms, 26,071 k-points): 11 s on 16 vCPUs (AMD EPYC).", "Our DFT code, r²SCAN single point with electric field gradients (3 atoms, 9,702 k-points): 60 s on 4 vCPUs (Intel Xeon).", "Our DFT code, r²SCAN single point (3 atoms, 5,202 k-points): 50 s on 4 vCPUs (Intel Xeon).", "Together these used 10 vCPU-minutes."]}}